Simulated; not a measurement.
{"material": "amorphous SiO₂/largely crystalline HfO₂ with an oxide layer of 75% U and 25% Be", "family": "dipole layers between amorphous silica and largely crystalline hafnia", "design": {"dopant": "Be", "codopant": "U", "share": 75}, "added_cations_1e14_per_cm2": {"Be": 1.81, "U": 5.44}, "method": "Learned potentials made this structure. NEP89 quenched the two films, and PET-MAD relaxed them, and then, with every mass set to 25 u, melted the middle of the stack at 5000 K, held it at 3200 K for 4.5 ps, cooled it to 1400 K in 9 ps and then to 100 K, and relaxed it. r²SCAN at 500 eV (PAW, Γ point, dipole correction) then relaxed it for up to 12 steps, towards 0.12 eV/Å. Atoms tagged 0 stayed where the potentials put them, and those tagged 2 moved as one body. The undoped stacks' and crystalline oxides' values were calculated beforehand in the DFT code, with the same PAW files. A threshold shift is the vacuum step of a blank, which is the same stack with a layer of HfO₂, less this stack's.", "check_against_measurements": "This method missed its check: for six elements, differences between mean shifts were 0.32 V off, where 0.25 was allowed and predicting no change gives 0.44. That supports a large change's direction, and not its size. The other quantities are unchecked. No measured shift was compared for Be. No measured shift was compared for U.", "limits": "There is no silicon channel, gate metal or fixed charge, and the layer was put at the interface by hand. The potentials have no explicit long-range electrostatics. PET-MAD's energies favour large dipoles more than r²SCAN's do, so it probably exaggerates differences between layers. The slab's free faces can set its gap. The melt's height is fixed by an assumed volume for each oxide, which the added thickness mostly repeats.", "note": "This is one small glass. Its step scatters from glass to glass by 0.6 to 1.2 V, depending on the layer, so only the mean of many is a prediction. A state's shares are as the DFT code divides it among the atoms, and another division would give other shares.", "zero_of_the_shifts": "The blank only adds HfO₂ to HfO₂, which should shift nothing, yet its vacuum step lies 0.26 ± 0.05 V from that of the stack with no layer, for an unknown cause. So the zero of these shifts is unsure by about that much, and those from the blank were mostly more negative than the measured ones. This layer's mean shift is negative from the blank and positive from the stack with no layer, so the calculation doesn't show which way it moves a threshold.", "threshold_shift_of_all_cells_V": {"mean": -0.044, "standard_error": 0.062, "cells": 123, "mean_from_the_stack_with_no_layer": 0.228}, "r2SCAN": {"vacuum_step_hafnia_less_silica_eV": -0.468, "slab_gap_eV": 1.089, "highest_filled_state_shares": {"Si": 0.0, "O": 0.95, "Hf": 0.05, "U": 0.0, "Be": 0.0}, "lowest_empty_state_shares": {"Si": 0.0, "O": 0.08, "Hf": 0.0, "U": 0.92, "Be": 0.0}, "threshold_shift_V": -0.494, "largest_force_left_eV_per_angstrom": 0.748, "dopants": {"Be": {"effective_coordination_number": 2.95, "oxygen_bond_angstrom": 1.534, "share_of_its_oxygens_on_Si": 0.67, "share_of_its_oxygens_on_Hf": 0.17}, "U": {"effective_coordination_number": 4.39, "oxygen_bond_angstrom": 2.01, "share_of_its_oxygens_on_Si": 0.19, "share_of_its_oxygens_on_Hf": 0.59}}, "Si_O_Si_bridges": 41, "oxygens_on_one_Si": 14, "O_O_bonds": 0}, "structure_from_the_learned_potentials": {"cell_angstrom": [10.5, 10.5, 30.0], "elements": "Si O Si O O Si Si O Si O O O O Si O Si O O O O Si O Si O O Si Si Si O O O O Si O O Si O O O Si O O O Si O Si O O O O O O O Si Si O O O O O O O Si Si Si O Si O O Si O O Hf Hf Hf Hf Hf O O O Hf Hf O Hf Hf O O O O O O Hf O O O O O O Hf Hf O Hf O O O O O O Hf O O O Hf O Hf O Hf Hf O O O O O Hf O Hf O O O O O Hf Hf O Hf Hf O O O O O O O O U O O U Be O O U O U O O O U O O O O O O O O O O U O O Be", "tags": "1111001010010000000001011110000101010010101000101011001100011111111100112221222221112211211212121111121211121212221211212212121212211221211121221111111111111111111111111111", "positions_angstrom": [[7.113, 4.79, 9.252], [3.14, 0.22, 14.586], [2.464, 0.335, 16.067], [10.41, 8.225, 14.3], [0.617, 8.298, 5.872], [5.634, 7.336, 8.552], [3.117, 1.03, 10.873], [6.863, 6.361, 9.002], [9.204, 8.348, 13.196], [8.092, 10.269, 7.948], [0.619, 5.64, 6.007], [5.354, 8.076, 9.947], [3.835, 1.949, 5.381], [0.667, 4.243, 6.837], [4.625, 6.351, 7.726], [8.202, 0.136, 6.353], [4.425, 3.103, 7.623], [7.179, 9.641, 5.541], [0.771, 4.534, 8.436], [8.822, 2.155, 8.582], [4.677, 1.736, 8.461], [3.821, 4.353, 12.178], [8.435, 2.931, 7.215], [3.096, 8.978, 9.065], [8.277, 4.865, 10.386], [1.896, 7.282, 11.182], [6.337, 1.194, 14.462], [1.352, 7.004, 6.467], [7.817, 1.752, 6.23], [5.42, 7.312, 5.38], [9.778, 3.491, 6.515], [3.353, 7.947, 11.514], [3.579, 0.453, 6.024], [9.491, 1.963, 12.358], [2.006, 3.444, 6.405], [4.052, 8.871, 10.388], [9.753, 10.49, 5.873], [1.272, 7.04, 8.101], [0.472, 7.879, 18.412], [5.799, 8.831, 5.946], [4.252, 10.322, 11.028], [2.869, 7.014, 5.919], [1.507, 9.483, 16.101], [7.788, 0.97, 8.996], [6.238, 1.427, 8.785], [0.658, 9.84, 6.369], [5.927, 4.049, 10.08], [2.009, 0.063, 5.815], [10.33, 6.205, 10.22], [0.725, 9.852, 7.978], [8.0, 0.637, 10.575], [1.01, 8.443, 10.38], [3.978, 0.544, 7.602], [3.627, 3.347, 6.227], [9.278, 5.728, 11.334], [1.786, 0.472, 10.107], [5.976, 8.555, 7.539], [4.214, 4.76, 5.628], [7.401, 4.099, 7.738], [1.4, 6.933, 12.645], [9.316, 9.738, 12.35], [3.899, 2.029, 9.851], [9.065, 3.344, 13.102], [1.036, 5.898, 9.215], [8.549, 0.645, 12.125], [7.399, 0.839, 13.258], [1.577, 9.557, 9.335], [5.069, 1.826, 13.602], [4.566, 9.791, 5.463], [4.319, 6.324, 6.123], [4.789, 5.726, 15.061], [2.291, 6.02, 10.213], [6.793, 4.366, 23.088], [9.38, 2.613, 24.187], [4.13, 9.616, 24.18], [5.132, 6.263, 20.555], [9.382, 9.613, 24.184], [8.234, 0.867, 24.612], [5.384, 6.114, 22.604], [2.662, 6.115, 22.799], [1.546, 4.366, 23.091], [5.377, 2.452, 20.437], [1.373, 4.382, 20.737], [5.775, 3.135, 17.209], [9.38, 6.112, 24.186], [5.424, 4.369, 24.563], [9.161, 0.214, 16.197], [1.197, 0.822, 21.049], [0.174, 7.868, 24.553], [6.816, 2.605, 18.813], [1.445, 1.594, 16.126], [1.547, 7.867, 23.083], [1.106, 7.778, 20.951], [8.232, 4.366, 24.615], [0.223, 5.708, 16.154], [0.173, 4.362, 24.561], [1.735, 9.701, 12.697], [6.572, 2.404, 15.556], [3.893, 9.692, 20.838], [10.218, 1.656, 17.032], [2.347, 9.665, 19.482], [6.796, 7.861, 23.085], [1.32, 2.896, 18.583], [2.659, 2.618, 22.803], [6.715, 0.839, 20.939], [9.5, 5.602, 19.198], [2.356, 5.843, 18.479], [0.135, 2.608, 22.605], [0.448, 2.53, 20.355], [7.914, 6.112, 22.793], [6.623, 7.804, 20.891], [5.381, 2.624, 22.604], [6.797, 0.866, 23.085], [2.659, 9.617, 22.791], [0.362, 7.772, 16.392], [5.423, 0.868, 24.552], [8.067, 4.189, 19.334], [7.737, 9.303, 16.209], [8.233, 7.859, 24.612], [5.101, 9.717, 19.264], [7.909, 2.618, 22.798], [2.983, 7.87, 24.61], [9.085, 2.896, 20.293], [4.13, 2.618, 24.189], [6.728, 4.482, 20.831], [1.544, 0.866, 23.085], [3.973, 1.151, 20.946], [2.983, 0.864, 24.61], [9.312, 3.442, 17.411], [0.132, 9.617, 22.599], [5.424, 7.866, 24.556], [7.068, 9.569, 19.982], [2.972, 3.924, 18.843], [2.983, 4.369, 24.62], [4.132, 6.117, 24.189], [0.79, 6.188, 19.763], [5.382, 9.612, 22.596], [4.389, 2.472, 18.617], [10.344, 0.8, 18.82], [4.188, 4.359, 20.418], [0.139, 6.111, 22.606], [7.736, 5.697, 14.682], [0.173, 0.861, 24.559], [7.906, 9.613, 22.803], [4.168, 6.52, 16.901], [8.911, 7.084, 12.172], [7.075, 4.72, 17.318], [6.108, 7.061, 14.13], [4.227, 9.763, 17.951], [8.906, 7.532, 16.496], [3.85, 8.319, 17.377], [0.466, 9.556, 19.918], [7.38, 3.487, 12.708], [5.508, 3.836, 12.195], [3.617, 0.382, 17.165], [7.45, 9.54, 18.104], [6.13, 7.652, 16.036], [8.868, 5.08, 16.158], [2.38, 7.176, 15.34], [4.501, 8.215, 13.874], [4.095, 4.386, 17.093], [6.242, 10.376, 15.364], [9.281, 3.398, 14.691], [3.833, 7.654, 20.874], [2.888, 1.702, 12.276], [9.126, 9.294, 20.298], [5.294, 6.344, 18.55], [6.042, 5.941, 12.472], [2.28, 8.516, 13.902], [7.827, 8.48, 14.075], [9.775, 4.63, 12.419], [3.617, 1.235, 13.517]]}, "structure_after_r2SCAN": {"cell_angstrom": [10.5, 10.5, 30.0], "elements": "Si O Si O O Si Si O Si O O O O Si O Si O O O O Si O Si O O Si Si Si O O O O Si O O Si O O O Si O O O Si O Si O O O O O O O Si Si O O O O O O O Si Si Si O Si O O Si O O Hf Hf Hf Hf Hf O O O Hf Hf O Hf Hf O O O O O O Hf O O O O O O Hf Hf O Hf O O O O O O Hf O O O Hf O Hf O Hf Hf O O O O O Hf O Hf O O O O O Hf Hf O Hf Hf O O O O O O O O U O O U Be O O U O U O O O U O O O O O O O O O O U O O Be", "tags": "1111001010010000000001011110000101010010101000101011001100011111111100112221222221112211211212121111121211121212221211212212121212211221211121221111111111111111111111111111", "positions_angstrom": [[7.106, 4.786, 9.227], [2.869, 0.224, 14.487], [2.148, 0.293, 15.96], [10.118, 8.072, 14.25], [0.617, 8.298, 5.872], [5.634, 7.336, 8.552], [3.059, 1.039, 10.832], [6.863, 6.361, 9.002], [8.94, 8.22, 13.139], [8.092, 10.269, 7.948], [0.619, 5.64, 6.007], [5.306, 8.053, 9.961], [3.835, 1.949, 5.381], [0.667, 4.243, 6.837], [4.625, 6.351, 7.726], [8.202, 0.136, 6.353], [4.425, 3.103, 7.623], [7.179, 9.641, 5.541], [0.771, 4.534, 8.436], [8.822, 2.155, 8.582], [4.677, 1.736, 8.461], [3.71, 4.228, 11.98], [8.435, 2.931, 7.215], [3.069, 8.956, 9.068], [8.309, 4.789, 10.306], [1.838, 7.282, 11.168], [6.071, 1.1, 14.395], [1.352, 7.004, 6.467], [7.817, 1.752, 6.23], [5.42, 7.312, 5.38], [9.778, 3.491, 6.515], [3.256, 8.035, 11.565], [3.579, 0.453, 6.024], [9.343, 1.868, 12.462], [2.006, 3.444, 6.405], [4.012, 8.874, 10.392], [9.753, 10.49, 5.873], [1.272, 7.04, 8.101], [0.028, 7.832, 18.306], [5.799, 8.831, 5.946], [4.204, 10.336, 11.023], [2.869, 7.014, 5.919], [1.246, 9.402, 15.957], [7.788, 0.97, 8.996], [6.238, 1.427, 8.785], [0.658, 9.84, 6.369], [5.915, 4.043, 10.055], [2.009, 0.063, 5.815], [10.382, 6.133, 10.285], [0.725, 9.852, 7.978], [7.938, 0.632, 10.572], [0.96, 8.434, 10.354], [3.978, 0.544, 7.602], [3.627, 3.347, 6.227], [9.255, 5.63, 11.317], [1.761, 0.469, 10.046], [5.976, 8.555, 7.539], [4.214, 4.76, 5.628], [7.401, 4.099, 7.738], [1.32, 6.898, 12.612], [9.033, 9.636, 12.357], [3.904, 2.037, 9.862], [8.91, 3.282, 13.137], [1.053, 5.889, 9.214], [8.373, 0.591, 12.146], [7.153, 0.811, 13.193], [1.552, 9.538, 9.322], [4.841, 1.802, 13.525], [4.566, 9.791, 5.463], [4.319, 6.324, 6.123], [4.637, 5.481, 14.832], [2.326, 6.063, 10.189], [6.354, 4.27, 22.942], [8.941, 2.516, 24.04], [3.691, 9.519, 24.033], [4.687, 6.178, 20.424], [8.944, 9.516, 24.038], [7.794, 0.77, 24.466], [4.945, 6.017, 22.457], [2.223, 6.018, 22.653], [1.107, 4.269, 22.944], [4.894, 2.353, 20.308], [0.932, 4.304, 20.539], [5.326, 3.091, 17.083], [8.94, 6.015, 24.04], [4.985, 4.272, 24.417], [8.855, 0.07, 16.098], [0.759, 0.746, 20.897], [-0.265, 7.771, 24.406], [6.338, 2.538, 18.686], [1.094, 1.51, 16.006], [1.108, 7.77, 22.936], [0.649, 7.671, 20.803], [7.793, 4.269, 24.468], [-0.136, 5.576, 16.216], [-0.266, 4.265, 24.414], [1.276, 9.668, 12.72], [6.245, 2.261, 15.543], [3.49, 9.595, 20.723], [9.854, 1.6, 16.904], [1.927, 9.568, 19.375], [6.356, 7.764, 22.938], [0.844, 2.834, 18.401], [2.22, 2.521, 22.656], [6.26, 0.749, 20.787], [9.03, 5.501, 18.948], [1.913, 5.813, 18.358], [-0.304, 2.511, 22.458], [-0.005, 2.441, 20.212], [7.475, 6.015, 22.646], [6.182, 7.706, 20.733], [4.942, 2.527, 22.457], [6.358, 0.769, 22.938], [2.22, 9.52, 22.645], [0.059, 7.671, 16.286], [4.984, 0.771, 24.405], [7.602, 4.064, 19.238], [7.421, 9.188, 16.115], [7.794, 7.762, 24.466], [4.696, 9.635, 19.145], [7.47, 2.521, 22.652], [2.544, 7.773, 24.463], [8.635, 2.809, 20.201], [3.691, 2.521, 24.043], [6.268, 4.403, 20.709], [1.105, 0.769, 22.939], [3.495, 1.063, 20.786], [2.544, 0.768, 24.464], [8.813, 3.29, 17.364], [-0.307, 9.52, 22.453], [4.985, 7.77, 24.409], [6.666, 9.476, 19.864], [2.49, 3.872, 18.718], [2.544, 4.272, 24.474], [3.693, 6.02, 24.042], [0.304, 6.111, 19.611], [4.943, 9.515, 22.45], [3.913, 2.458, 18.459], [9.918, 0.732, 18.69], [3.723, 4.285, 20.286], [-0.3, 6.014, 22.459], [7.465, 5.482, 14.606], [-0.266, 0.764, 24.412], [7.467, 9.516, 22.656], [3.635, 6.445, 16.795], [8.772, 6.976, 12.088], [6.655, 4.663, 17.218], [5.854, 6.851, 14.116], [3.885, 9.696, 17.822], [8.572, 7.389, 16.376], [3.496, 8.268, 17.254], [0.047, 9.486, 19.822], [7.244, 3.449, 12.648], [5.393, 3.766, 12.1], [3.304, 0.334, 17.05], [7.023, 9.418, 17.971], [5.849, 7.489, 15.957], [8.512, 5.018, 16.212], [1.951, 6.955, 15.488], [3.976, 8.04, 14.16], [3.596, 4.349, 16.908], [5.937, 10.221, 15.193], [9.061, 3.331, 14.733], [3.389, 7.554, 20.734], [2.68, 1.681, 12.206], [8.693, 9.217, 20.148], [4.819, 6.234, 18.382], [5.828, 5.851, 12.384], [2.073, 8.546, 13.853], [7.516, 8.284, 13.968], [9.671, 4.528, 12.432], [3.373, 1.263, 13.463]]}, "run_times": ["melt and quench of 2 cells with the learned potential PET-MAD, 64 runs (172 atoms): 2,895 to 4,950 s each on 4 vCPUs (AMD EPYC, Intel Xeon).", "r²SCAN relaxation, 128 runs (172 atoms): 465 to 4,455 s each on 16 vCPUs (AMD EPYC, Intel Xeon).", "HSE06 single point, 4 runs (172 atoms): 569 to 924 s each on 16 vCPUs (AMD EPYC)."]}